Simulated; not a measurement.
{"material": "amorphous Ge₆₇Zr₂₂Ta₁₁ oxide", "family": "optical oxide films and glasses", "design": {"base": "Ge", "second": "Ta", "second_percent": 11, "third": "Zr", "third_percent": 22, "fourth": null, "fourth_percent": 0}, "nominal_atomic_percent": {"Ge": 21.93, "O": 67.27, "Ta": 3.6, "Zr": 7.2}, "method": "The learned potential PET-MAD-S 1.6 cooled 6 melts of about 100 atoms (starting temperature 3300 to 3700 K) at 73 to 82 K/ps, with its pressure corrected to DFT's, to 45% of their starting temperature, and then to 300 K in a few ps. r²SCAN+rVV10 then relaxed each glass's atoms and volume at 0 K. Springs kept the hot anions from pairing. So fast a quench leaves more disorder than a real glass has, and the composition may really crystallise or unmix. VASP then calculated the cells in r²SCAN+rVV10 at one k-point, without spin. A cell counts as relaxed if no force is over 0.15 eV/Å. A learned potential proposes how the ions follow a strain or a field, and directions in which it slides are pinned. That can leave one cell's modulus a fifth too high. The moduli are Voigt's averages, an upper bound. Neighbours are counted within 1.32 times the cation's usual distance to its three nearest anions, and their means are over the cations. The mean bond length averages each kind of bond's median. The formation energy is from the elements' crystals and molecules, whose runs had their own cutoff and k-meshes, with no correction. The electrons' responses are plain r²SCAN's. The spectrum is of independent electrons on a finer mesh, with the empty bands raised by HSE06's shift. Tauc's line is fitted where α is 30,000 to 200,000 per cm, and no gap is given where it ends well below the cells' lowest transitions. The index is at 633 nm, from ε∞ in a finite field, with that spectrum's dispersion.", "check_against_measurements": {"summary": "Against measurements on dense films and bulk glasses of oxides and oxynitrides, this method's mean error, and its root-mean-square error in a change, were: density 1% low and 5% (45 cases); Young's modulus 18% low and 21% (29 cases); index 1% high and 3% (34 cases); dielectric constant κ 3% low and 37% (76 cases); Tauc gap 13% low and 23% (31 cases, and 1 with no value). Over amorphous materials of all sorts, they were 1% high and 2% for 50 bond lengths, and 1% high and 13% for 53 coordination numbers. No formation energy or thermal conductivity was compared.", "properties": {"density": {"bar": "met", "least_change_taken_as_resolved": "12%"}, "Young's modulus": {"bar": "missed, with an error in a change of 21% (23% among films), against a bar of 11% and 64% for predicting no change", "least_change_taken_as_resolved": "26%"}, "refractive index": {"bar": "missed, with an error in a change of 4.1% among films, against a bar of 3.5% and 19% for predicting no change", "least_change_taken_as_resolved": "7%"}, "dielectric constant κ": {"bar": "missed, with an error in a change of 37% (45% among films), against a bar of 15% and 90% for predicting no change", "least_change_taken_as_resolved": "57%"}, "Tauc gap": {"bar": "missed, with an error in a change of 23%, against a bar of 9% and 39% for predicting no change", "least_change_taken_as_resolved": "26%"}, "mean bond length": {"bar": "missed, with an error in a change of 2.7% among films, against a bar of 2% and 22% for predicting no change", "least_change_taken_as_resolved": "4%"}, "mean coordination number": {"bar": "missed, with an error in a change of 13% (15% among films), against a bar of 10% and 69% for predicting no change", "least_change_taken_as_resolved": "17%"}}}, "density_g_per_cm3": {"mean": 4.532, "standard_error": 0.069, "cells": 6}, "youngs_modulus_gpa": {"mean": 64.682, "standard_error": 3.789, "cells": 6}, "refractive_index": {"mean": 1.822, "standard_error": 0.011, "cells": 4}, "static_dielectric_constant": {"mean": 9.935, "standard_error": 0.261, "cells": 4}, "tauc_gap_ev": {"mean": 5.124, "standard_error": 0.025, "cells": 4}, "mean_coordination": {"mean": 4.64, "standard_error": 0.048, "cells": 6}, "mean_bond_length_angstrom": {"mean": 1.869, "standard_error": 0.006, "cells": 6}, "formation_energy_ev_per_atom": {"mean": -2.281, "standard_error": 0.005, "cells": 6}, "reuss_lower_bound_on_youngs_modulus_gpa": 54.097, "neighbours": {"Ge": {"O": {"number": 4.114, "median_distance_angstrom": 1.756}}, "O": {"Ge": {"number": 1.341, "median_distance_angstrom": 1.756}, "Ta": {"number": 0.311, "median_distance_angstrom": 1.95}, "Zr": {"number": 0.605, "median_distance_angstrom": 2.078}}, "Ta": {"O": {"number": 5.727, "median_distance_angstrom": 1.95}}, "Zr": {"O": {"number": 5.698, "median_distance_angstrom": 2.078}}}, "spectrum": {"note": "Near and below the gap it includes the defect states that so fast a quench leaves.", "photon_energy_ev": [4.1, 4.6, 5.1, 5.6, 6.1, 6.6, 7.1, 7.6, 8.1], "epsilon_2": [0.0, 0.0, 0.05, 0.261, 0.933, 1.922, 2.844, 3.214, 3.274]}, "notes_on_the_results": {"remarks": ["HSE06's highest filled and lowest empty levels at Γ, which may be a defect's, lie 4.73, 4.78, 4.92, 5.20 eV apart in the cells. It puts the six levels on each side of the gap 1.21 eV further apart, on average, than r²SCAN does.", "Tauc's line is fitted to the cells' mean r²SCAN spectrum of independent electrons, raised by that much, where α is 30,000 to 200,000 cm⁻¹. α first reaches 10,000 cm⁻¹ at 5.25 eV and 100,000 cm⁻¹ at 6.00 eV.", "The cells' own indices are 1.829, 1.848, 1.799, 1.813, and those cells' mean density is 4.575 g/cm³."]}, "run_times": ["melt and quench on the learned potential PET-MAD-S 1.6 (with VASP's single points, to correct its pressure), 6 runs (97 to 101 atoms): 6,823 to 13,607 s each on 4 vCPUs (AMD EPYC, Intel Xeon).", "r²SCAN+rVV10 relaxation in VASP, 6 runs (97 to 101 atoms): 485 to 2,442 s each on 16 vCPUs (AMD EPYC, Intel Xeon).", "r²SCAN response to a field in VASP, 4 runs (97 to 101 atoms): 1,902 to 3,336 s each on 16 vCPUs (AMD EPYC, Intel Xeon).", "r²SCAN+rVV10 force constants in VASP, 4 runs (97 to 101 atoms): 1,001 to 1,231 s each on 16 vCPUs (AMD EPYC, Intel Xeon).", "r²SCAN+rVV10 elastic constants in VASP, 6 runs (97 to 101 atoms): 1,698 to 3,103 s each on 16 vCPUs (AMD EPYC, Intel Xeon).", "HSE06 levels in VASP, 4 runs (97 to 101 atoms): 356 to 459 s each on 16 vCPUs (AMD EPYC).", "r²SCAN optical spectrum in VASP, 4 runs (97 to 101 atoms): 730 to 1,626 s each on 16 vCPUs (AMD EPYC, Intel Xeon)."]}